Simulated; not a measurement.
{"formula": "CsTlNpBr6", "space_group": "P-31c", "property": "electric field gradients and quadrupole couplings", "method": {"name": "r²SCAN+U (U = 1 eV on Np)", "program": "dft", "known_error": "In our tests on 74 crystals, none a known magnet or with a U, 83 quadrupole couplings lay typically 10% from the measured ones, but small ones can be far off, and in four salts with nearly degenerate d orbitals Fe's Mössbauer splittings were mostly 1.6 to 3 times too large."}, "notes": ["The gradients are for atoms at rest. Vzz is the tensor's principal value of largest size. A coupling is the size of eQVzz/h, for the isotope's tabulated quadrupole moment Q (Stone, IAEA, INDC(NDS)-0833, 2021).", "Spin–orbit coupling is left out, which can move the gradients at and beside Tl and Np. In our tests it moved some heavy elements' by next to nothing, and Bi's in Bi₂Se₃ by over half.", "We haven't compared a gradient at Tl with measurement, so the known error doesn't cover it.", "The gradients are those of the magnetic state, whose order, uneven filling of the orbitals or slight distortion can give a site a gradient or an asymmetry that the structure's symmetry forbids. Where it makes a site's atoms differ, the largest is given. An NQR line leaves out the hyperfine field of that order, which would split it.", "The remaining notes are on the crystal's structure and ground state.", "The ground state's moments on neptunium are the spins alone, without the orbital moments that spin–orbit coupling brings. The real moments on neptunium, and their order, may be quite different, or they may vanish.", "r²SCAN+U can choose the wrong magnetic order, or give one to a crystal that really has none."], "caution": "The crystal's structure or ground state is in some doubt; see the notes after the results.", "structure": {"cell": {"a": 8.544, "c": 11.922}, "sites": [["Cs", "2c", "1/3", "2/3", 0.25], ["Tl", "2b", 0, 0, 0], ["Np", "2d", "2/3", "1/3", 0.25], ["Br", "12i", 0.0764, 0.3927, 0.6159]], "relaxed_in": "r²SCAN+U (U = 1 eV on Np)", "starting_structure": "a calculated one from the Alexandria database"}, "values": {"sites": {"Cs": {"Vzz_1e21_V_per_m2": 3.33, "asymmetry": 0.0, "isotope": "133Cs", "quadrupole_coupling_size_MHz": 0.276, "highest_NQR_line_MHz": 0.059}, "Tl": {"Vzz_1e21_V_per_m2": 7.15, "asymmetry": 0.0}, "Np": {"Vzz_1e21_V_per_m2": null}, "Br": {"Vzz_1e21_V_per_m2": 13.1, "asymmetry": 0.33, "Vzz_axis": "towards a neighbouring Np", "isotope": "79Br", "quadrupole_coupling_size_MHz": 97.8, "highest_NQR_line_MHz": 49.8}}}, "ground_state": {"method": "r²SCAN+U", "program": "dft", "energy_above_hull_meV_per_atom": 55, "magnetic_order": "ferromagnetic", "kind_of_order_is_decided_in_this_method": false}, "notes_on_the_results": {"notes": ["In 10²¹ V/m², Vzz comes out as +0.74 (asymmetry 0.00) at Np. That isn't given as a value, since the f shell may be partly filled, and this calculation can't be relied on for which of its orbitals are filled.", "By Löwdin's projections, Br's p orbital along the axis of Vzz holds 1.68 electrons, and the two across it 1.83 each on average. These counts move charge from anions to cations, so they compare only between sites with like neighbours, and to about 0.03 electron. In our tests an imbalance of under 0.2 electron followed the gradient poorly.", "The remaining notes are on the crystal's structure and ground state.", "The magnetic order is undecided, since the lowest states are too close to rank with confidence. The spins lie 7.7 Å or more apart and hardly couple, so they would be paramagnetic at all but the lowest temperatures.", "The gap depends on the order: in r²SCAN+U and on the same k-points, another state, with opposed spins and no net moment, has a gap that is 0.05 eV wider.", "The electrons with a U may settle in several states, and this is the lowest that a search found in this cell."]}, "run_times": {"this_property": ["r²SCAN+U single point with electric field gradients (18 atoms, 96 k-points, spin-polarised): 34 s on 16 vCPUs (Intel Xeon).", "r²SCAN+U single point (18 atoms, 96 k-points, spin-polarised): 78 s on 16 vCPUs (Intel Xeon).", "Together these used 30 vCPU-minutes."]}}